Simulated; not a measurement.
{"formula": "Co2WAl", "space_group": "P4/mmm", "property": "electric field gradients and quadrupole couplings", "method": {"name": "r²SCAN", "program": "dft", "known_error": "In our tests on 74 crystals, none a known magnet or with a U, 83 quadrupole couplings lay typically 10% from the measured ones, but small ones can be far off, and in four salts with nearly degenerate d orbitals Fe's Mössbauer splittings were mostly 1.6 to 3 times too large."}, "notes": ["The gradients are for atoms at rest. Vzz is the tensor's principal value of largest size. A coupling is the size of eQVzz/h, for the isotope's tabulated quadrupole moment Q (Stone, IAEA, INDC(NDS)-0833, 2021).", "Spin–orbit coupling is left out, which can move the gradients at and beside W. In our tests it moved some heavy elements' by next to nothing, and Bi's in Bi₂Se₃ by over half.", "We haven't compared a gradient at W with measurement, so the known error doesn't cover it.", "The gradients are those of the magnetic state, whose order, uneven filling of the orbitals or slight distortion can give a site a gradient or an asymmetry that the structure's symmetry forbids. Where it makes a site's atoms differ, the largest is given. An NQR line leaves out the hyperfine field of that order, which would split it.", "The remaining notes are on the crystal's structure and ground state.", "r²SCAN puts the magnetic metals Cr, Fe and Co too low in energy beside many of their compounds, so one that has been made can seem unstable, most of all where that element is among its competing phases.", "r²SCAN can give a metal moments that are too large, or that the real one lacks, and can choose the wrong order."], "caution": "Some of these results are doubtful; see the notes after them.", "values": {"sites": {"Co": {"Vzz_1e21_V_per_m2": 0.56, "asymmetry": 0.0, "isotope": "59Co", "quadrupole_coupling_size_MHz": 5.64, "highest_NQR_line_MHz": 1.21}, "W": {"Vzz_1e21_V_per_m2": 9.38, "asymmetry": 0.0}, "Al": {"Vzz_1e21_V_per_m2": 0.06, "asymmetry": 0.0, "Vzz_axis": "along c", "isotope": "27Al", "quadrupole_coupling_size_MHz": 0.213, "highest_NQR_line_MHz": 0.064}}}, "structure": {"cell": {"a": 2.757, "c": 6.514}, "sites": [["Co", "2g", 0, 0, 0.267], ["W", "1c", 0.5, 0.5, 0], ["Al", "1d", 0.5, 0.5, 0.5]], "relaxed_in": "r²SCAN", "starting_structure": "a calculated one from the Alexandria database"}, "ground_state": {"method": "r²SCAN", "program": "dft", "energy_above_hull_meV_per_atom": 65, "magnetic_order": "antiferromagnetic"}, "notes_on_the_results": {"notes": ["By Löwdin's projections, Al's p orbital along the axis of Vzz holds 0.95 electrons, and the two across it 0.83 each on average. These counts move charge from anions to cations, so they compare only between sites with like neighbours, and to about 0.03 electron. In our tests an imbalance of under 0.2 electron followed the gradient poorly.", "At Co and W, a coarser mesh of k-points may change the gradient by up to a quarter, or by 0.04 × 10²¹ V/m² where it is small."]}, "run_times": {"this_property": ["r²SCAN single point with electric field gradients, 2 runs (8 atoms, spin-polarised): 30 s (1,944 k-points) and 48 s (3,969 k-points) on 16 vCPUs (AMD EPYC).", "r²SCAN single point (8 atoms, 972 k-points, spin-polarised): 45 s on 4 vCPUs (AMD EPYC).", "Together these used 24 vCPU-minutes."]}}